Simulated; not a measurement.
{"formula": "GeP2", "space_group": "Pbam", "property": "shifts of the vibrations at Γ with pressure", "method": {"name": "harmonic modes at Γ, from force constants by displacements in r²SCAN+rVV10, in cells with 2% less and more volume, with the shape and atoms relaxed", "program": "The DFT code, with our own scripts for the modes and their slopes", "known_error": "In our tests on 14 insulators without moments, half of 62 measured slopes, all under 10 cm⁻¹ per GPa, were met within 0.4, and nine in ten within 1.1."}, "notes": ["A Grüneisen parameter is −d ln ν/d ln V, and a slope is that times the frequency over the bulk modulus, both at zero pressure and 0 K.", "Under 50 cm⁻¹ neither a Grüneisen parameter nor a slope counts as a value, since a small error in the forces can change them much.", "In our tests, two codes' Grüneisen parameters differed by up to 0.15 for lines above 170 cm⁻¹, and mostly by up to 0.4 for those from 90 to 150, and none under 90 was compared. For a line near 90 cm⁻¹ that pressure softens fast, they were −5.9 and −4.4.", "Polar modes are taken at their transverse frequencies.", "The remaining notes are on the crystal's structure and ground state.", "The gap in r²SCAN+rVV10 is typically 20 to 30% too narrow, by our tests."], "caution": "The crystal's structure or ground state is in some doubt; see the notes after the results.", "structure": {"cell": {"a": 10.056, "b": 14.477, "c": 3.504}, "sites": [["Ge", "4g", 0.0849, 0.1429, 0], ["Ge", "4h", 0.1978, 0.7686, 0.5], ["P", "4g", 0.1561, 0.2957, 0], ["P", "4g", 0.2242, 0.5486, 0], ["P", "4h", 0.0542, 0.8959, 0.5], ["P", "4h", 0.1123, 0.6121, 0.5]], "relaxed_in": "r²SCAN+rVV10", "starting_structure": "a guess, made by putting other elements into another crystal's structure, and relaxing or resizing it with learned potentials"}, "values": {"highest_mode_slope_cm-1_per_GPa": -1.0, "highest_mode_gruneisen_parameter": -0.05, "least_gruneisen_parameter_of_modes_from_50_cm-1": -0.15, "modes": [{"frequency_cm-1": 29, "symmetry": "B2g", "allowed_in": "Raman", "gruneisen_parameter": null, "slope_cm-1_per_GPa": null, "kinetic_energy_and_motion": "Ge 56%, P 44%"}, {"frequency_cm-1": 29, "symmetry": "Ag", "allowed_in": "Raman", "gruneisen_parameter": null, "slope_cm-1_per_GPa": null, "kinetic_energy_and_motion": "Ge 58%, P 42%"}, {"frequency_cm-1": 48, "symmetry": "B1g", "allowed_in": "Raman", "gruneisen_parameter": null, "slope_cm-1_per_GPa": null, "kinetic_energy_and_motion": "Ge 54%, P 46%"}, {"frequency_cm-1": 57, "symmetry": "B3u", "allowed_in": "infrared", "gruneisen_parameter": 1.7, "slope_cm-1_per_GPa": 4.8, "kinetic_energy_and_motion": "P 51%, Ge 49%"}, {"frequency_cm-1": 71, "symmetry": "B2u", "allowed_in": "infrared", "gruneisen_parameter": -0.1, "slope_cm-1_per_GPa": -0.2, "kinetic_energy_and_motion": "Ge 54%, P 46%"}, {"frequency_cm-1": 71, "symmetry": "Ag", "allowed_in": "Raman", "gruneisen_parameter": 2.1, "slope_cm-1_per_GPa": 7.4, "kinetic_energy_and_motion": "P 51%, Ge 49%"}, {"frequency_cm-1": 74, "symmetry": "B1g", "allowed_in": "Raman", "gruneisen_parameter": 0.6, "slope_cm-1_per_GPa": 2.0, "kinetic_energy_and_motion": "Ge 57%, P 43%"}, {"frequency_cm-1": 78, "symmetry": "Au", "allowed_in": "neither Raman nor infrared", "gruneisen_parameter": 0.8, "slope_cm-1_per_GPa": 3.0, "kinetic_energy_and_motion": "Ge 53%, P 47%"}, {"frequency_cm-1": 84, "symmetry": "B3g", "allowed_in": "Raman", "gruneisen_parameter": 1.1, "slope_cm-1_per_GPa": 4.4, "kinetic_energy_and_motion": "Ge 56%, P 44%"}, {"frequency_cm-1": 92, "symmetry": "Ag", "allowed_in": "Raman", "gruneisen_parameter": 1.3, "slope_cm-1_per_GPa": 5.9, "kinetic_energy_and_motion": "Ge 54%, P 46%"}, {"frequency_cm-1": 97, "symmetry": "B3u", "allowed_in": "infrared", "gruneisen_parameter": 0.6, "slope_cm-1_per_GPa": 3.0, "kinetic_energy_and_motion": "Ge 58%, P 42%"}, {"frequency_cm-1": 105, "symmetry": "B2u", "allowed_in": "infrared", "gruneisen_parameter": 0.0, "slope_cm-1_per_GPa": 0.2, "kinetic_energy_and_motion": "P 56%, Ge 44%"}, {"frequency_cm-1": 108, "symmetry": "Au", "allowed_in": "neither Raman nor infrared", "gruneisen_parameter": 0.0, "slope_cm-1_per_GPa": 0.2, "kinetic_energy_and_motion": "Ge 72%, P 28%"}, {"frequency_cm-1": 108, "symmetry": "B3g", "allowed_in": "Raman", "gruneisen_parameter": 0.2, "slope_cm-1_per_GPa": 1.0, "kinetic_energy_and_motion": "Ge 73%, P 27%"}, {"frequency_cm-1": 111, "symmetry": "B1g", "allowed_in": "Raman", "gruneisen_parameter": 0.5, "slope_cm-1_per_GPa": 2.6, "kinetic_energy_and_motion": "P 59%, Ge 41%"}, {"frequency_cm-1": 122, "symmetry": "B2g", "allowed_in": "Raman", "gruneisen_parameter": 0.1, "slope_cm-1_per_GPa": 0.8, "kinetic_energy_and_motion": "Ge 66%, P 34%"}, {"frequency_cm-1": 123, "symmetry": "B1u", "allowed_in": "infrared", "gruneisen_parameter": 0.1, "slope_cm-1_per_GPa": 0.5, "kinetic_energy_and_motion": "Ge 73%, P 27%"}, {"frequency_cm-1": 132, "symmetry": "B3g", "allowed_in": "Raman", "gruneisen_parameter": 0.1, "slope_cm-1_per_GPa": 0.7, "kinetic_energy_and_motion": "P 82%, Ge 18%"}, {"frequency_cm-1": 133, "symmetry": "B2g", "allowed_in": "Raman", "gruneisen_parameter": 0.1, "slope_cm-1_per_GPa": 0.8, "kinetic_energy_and_motion": "P 76%, Ge 24%"}, {"frequency_cm-1": 134, "symmetry": "B1u", "allowed_in": "infrared", "gruneisen_parameter": 0.1, "slope_cm-1_per_GPa": 0.7, "kinetic_energy_and_motion": "P 81%, Ge 19%"}, {"frequency_cm-1": 134, "symmetry": "Au", "allowed_in": "neither Raman nor infrared", "gruneisen_parameter": 0.1, "slope_cm-1_per_GPa": 0.8, "kinetic_energy_and_motion": "P 79%, Ge 21%"}, {"frequency_cm-1": 158, "symmetry": "B2u", "allowed_in": "infrared", "gruneisen_parameter": 0.1, "slope_cm-1_per_GPa": 0.5, "kinetic_energy_and_motion": "Ge 69%, P 31%"}, {"frequency_cm-1": 160, "symmetry": "B1g", "allowed_in": "Raman", "gruneisen_parameter": 0.2, "slope_cm-1_per_GPa": 1.2, "kinetic_energy_and_motion": "Ge 68%, P 32%"}, {"frequency_cm-1": 176, "symmetry": "B3u", "allowed_in": "infrared", "gruneisen_parameter": -0.13, "slope_cm-1_per_GPa": -1.1, "kinetic_energy_and_motion": "Ge 54%, P 46%"}, {"frequency_cm-1": 177, "symmetry": "Ag", "allowed_in": "Raman", "gruneisen_parameter": -0.15, "slope_cm-1_per_GPa": -1.3, "kinetic_energy_and_motion": "P 57%, Ge 43%"}, {"frequency_cm-1": 180, "symmetry": "B3u", "allowed_in": "infrared", "gruneisen_parameter": 0.0, "slope_cm-1_per_GPa": 0.0, "kinetic_energy_and_motion": "P 56%, Ge 44%"}, {"frequency_cm-1": 187, "symmetry": "Ag", "allowed_in": "Raman", "gruneisen_parameter": 0.2, "slope_cm-1_per_GPa": 1.8, "kinetic_energy_and_motion": "Ge 56%, P 44%"}, {"frequency_cm-1": 187, "symmetry": "B1g", "allowed_in": "Raman", "gruneisen_parameter": -0.05, "slope_cm-1_per_GPa": -0.4, "kinetic_energy_and_motion": "P 57%, Ge 43%"}, {"frequency_cm-1": 191, "symmetry": "B2u", "allowed_in": "infrared", "gruneisen_parameter": -0.01, "slope_cm-1_per_GPa": -0.1, "kinetic_energy_and_motion": "P 60%, Ge 40%"}, {"frequency_cm-1": 270, "symmetry": "B3u", "allowed_in": "infrared", "gruneisen_parameter": 0.01, "slope_cm-1_per_GPa": 0.2, "kinetic_energy_and_motion": "P 90%; stretches Ge–P"}, {"frequency_cm-1": 271, "symmetry": "Ag", "allowed_in": "Raman", "gruneisen_parameter": 0.04, "slope_cm-1_per_GPa": 0.6, "kinetic_energy_and_motion": "P 89%; stretches Ge–P"}, {"frequency_cm-1": 274, "symmetry": "B2u", "allowed_in": "infrared", "gruneisen_parameter": 0.0, "slope_cm-1_per_GPa": 0.0, "kinetic_energy_and_motion": "P 87%; stretches Ge–P"}, {"frequency_cm-1": 278, "symmetry": "B1g", "allowed_in": "Raman", "gruneisen_parameter": 0.11, "slope_cm-1_per_GPa": 1.5, "kinetic_energy_and_motion": "P 86%; stretches Ge–P"}, {"frequency_cm-1": 309, "symmetry": "B1g", "allowed_in": "Raman", "gruneisen_parameter": 0.4, "slope_cm-1_per_GPa": 6.1, "kinetic_energy_and_motion": "P 93%; stretches Ge–P"}, {"frequency_cm-1": 310, "symmetry": "B2u", "allowed_in": "infrared", "gruneisen_parameter": 0.46, "slope_cm-1_per_GPa": 7.0, "kinetic_energy_and_motion": "P 90%; stretches Ge–P"}, {"frequency_cm-1": 328, "symmetry": "Ag", "allowed_in": "Raman", "gruneisen_parameter": 0.19, "slope_cm-1_per_GPa": 3.1, "kinetic_energy_and_motion": "P 68%, Ge 32%; stretches Ge–P"}, {"frequency_cm-1": 329, "symmetry": "B3u", "allowed_in": "infrared", "gruneisen_parameter": 0.3, "slope_cm-1_per_GPa": 4.9, "kinetic_energy_and_motion": "P 70%, Ge 30%; stretches Ge–P"}, {"frequency_cm-1": 342, "symmetry": "B3u", "allowed_in": "infrared", "gruneisen_parameter": 0.26, "slope_cm-1_per_GPa": 4.4, "kinetic_energy_and_motion": "P 89%; stretches Ge–P"}, {"frequency_cm-1": 343, "symmetry": "Ag", "allowed_in": "Raman", "gruneisen_parameter": 0.3, "slope_cm-1_per_GPa": 5.1, "kinetic_energy_and_motion": "P 93%; stretches Ge–P"}, {"frequency_cm-1": 346, "symmetry": "B1g", "allowed_in": "Raman", "gruneisen_parameter": 0.11, "slope_cm-1_per_GPa": 1.9, "kinetic_energy_and_motion": "P 78%, Ge 22%; stretches Ge–P"}, {"frequency_cm-1": 347, "symmetry": "B2u", "allowed_in": "infrared", "gruneisen_parameter": 0.19, "slope_cm-1_per_GPa": 3.2, "kinetic_energy_and_motion": "P 81%, Ge 19%; stretches Ge–P"}, {"frequency_cm-1": 359, "symmetry": "Ag", "allowed_in": "Raman", "gruneisen_parameter": 0.23, "slope_cm-1_per_GPa": 4.0, "kinetic_energy_and_motion": "P 71%, Ge 29%; stretches Ge–P"}, {"frequency_cm-1": 360, "symmetry": "Au", "allowed_in": "neither Raman nor infrared", "gruneisen_parameter": 0.11, "slope_cm-1_per_GPa": 1.9, "kinetic_energy_and_motion": "P 84%, Ge 16%; stretches Ge–P and P–P"}, {"frequency_cm-1": 360, "symmetry": "B3g", "allowed_in": "Raman", "gruneisen_parameter": 0.12, "slope_cm-1_per_GPa": 2.0, "kinetic_energy_and_motion": "P 84%, Ge 16%; stretches Ge–P and P–P"}, {"frequency_cm-1": 362, "symmetry": "B1u", "allowed_in": "infrared", "gruneisen_parameter": 0.11, "slope_cm-1_per_GPa": 2.0, "kinetic_energy_and_motion": "P 85%; stretches Ge–P and P–P"}, {"frequency_cm-1": 362, "symmetry": "B2g", "allowed_in": "Raman", "gruneisen_parameter": 0.12, "slope_cm-1_per_GPa": 2.1, "kinetic_energy_and_motion": "P 86%; stretches Ge–P and P–P"}, {"frequency_cm-1": 362, "symmetry": "B3u", "allowed_in": "infrared", "gruneisen_parameter": 0.31, "slope_cm-1_per_GPa": 5.5, "kinetic_energy_and_motion": "P 72%, Ge 28%; stretches Ge–P"}, {"frequency_cm-1": 372, "symmetry": "B1u", "allowed_in": "infrared", "gruneisen_parameter": 0.09, "slope_cm-1_per_GPa": 1.7, "kinetic_energy_and_motion": "P 87%; stretches P–P and Ge–P"}, {"frequency_cm-1": 372, "symmetry": "B2u", "allowed_in": "infrared", "gruneisen_parameter": 0.16, "slope_cm-1_per_GPa": 2.9, "kinetic_energy_and_motion": "P 67%, Ge 33%; stretches Ge–P"}, {"frequency_cm-1": 372, "symmetry": "B2g", "allowed_in": "Raman", "gruneisen_parameter": 0.06, "slope_cm-1_per_GPa": 1.1, "kinetic_energy_and_motion": "P 88%; stretches P–P and Ge–P"}, {"frequency_cm-1": 373, "symmetry": "B3g", "allowed_in": "Raman", "gruneisen_parameter": 0.09, "slope_cm-1_per_GPa": 1.7, "kinetic_energy_and_motion": "P 88%; stretches P–P and Ge–P"}, {"frequency_cm-1": 374, "symmetry": "Au", "allowed_in": "neither Raman nor infrared", "gruneisen_parameter": 0.09, "slope_cm-1_per_GPa": 1.6, "kinetic_energy_and_motion": "P 87%; stretches P–P and Ge–P"}, {"frequency_cm-1": 374, "symmetry": "B1g", "allowed_in": "Raman", "gruneisen_parameter": 0.1, "slope_cm-1_per_GPa": 1.8, "kinetic_energy_and_motion": "P 68%, Ge 32%; stretches Ge–P"}, {"frequency_cm-1": 376, "symmetry": "B3u", "allowed_in": "infrared", "gruneisen_parameter": 0.08, "slope_cm-1_per_GPa": 1.6, "kinetic_energy_and_motion": "P 69%, Ge 31%; stretches Ge–P"}, {"frequency_cm-1": 376, "symmetry": "B2u", "allowed_in": "infrared", "gruneisen_parameter": 0.07, "slope_cm-1_per_GPa": 1.3, "kinetic_energy_and_motion": "P 69%, Ge 31%; stretches Ge–P"}, {"frequency_cm-1": 377, "symmetry": "Ag", "allowed_in": "Raman", "gruneisen_parameter": 0.12, "slope_cm-1_per_GPa": 2.2, "kinetic_energy_and_motion": "P 69%, Ge 31%; stretches Ge–P"}, {"frequency_cm-1": 377, "symmetry": "B1u", "allowed_in": "infrared", "gruneisen_parameter": 0.18, "slope_cm-1_per_GPa": 3.3, "kinetic_energy_and_motion": "P 73%, Ge 27%; stretches Ge–P"}, {"frequency_cm-1": 377, "symmetry": "B1g", "allowed_in": "Raman", "gruneisen_parameter": 0.15, "slope_cm-1_per_GPa": 2.7, "kinetic_energy_and_motion": "P 70%, Ge 30%; stretches Ge–P"}, {"frequency_cm-1": 378, "symmetry": "B2g", "allowed_in": "Raman", "gruneisen_parameter": 0.26, "slope_cm-1_per_GPa": 4.8, "kinetic_energy_and_motion": "P 72%, Ge 28%; stretches Ge–P"}, {"frequency_cm-1": 379, "symmetry": "Au", "allowed_in": "neither Raman nor infrared", "gruneisen_parameter": 0.19, "slope_cm-1_per_GPa": 3.6, "kinetic_energy_and_motion": "P 76%, Ge 24%; stretches Ge–P"}, {"frequency_cm-1": 381, "symmetry": "B3g", "allowed_in": "Raman", "gruneisen_parameter": 0.22, "slope_cm-1_per_GPa": 4.0, "kinetic_energy_and_motion": "P 76%, Ge 24%; stretches Ge–P"}, {"frequency_cm-1": 391, "symmetry": "B3u", "allowed_in": "infrared", "gruneisen_parameter": 0.16, "slope_cm-1_per_GPa": 3.0, "kinetic_energy_and_motion": "P 70%, Ge 30%; stretches Ge–P"}, {"frequency_cm-1": 395, "symmetry": "Ag", "allowed_in": "Raman", "gruneisen_parameter": 0.17, "slope_cm-1_per_GPa": 3.3, "kinetic_energy_and_motion": "P 71%, Ge 29%; stretches Ge–P"}, {"frequency_cm-1": 406, "symmetry": "B2u", "allowed_in": "infrared", "gruneisen_parameter": 0.16, "slope_cm-1_per_GPa": 3.1, "kinetic_energy_and_motion": "P 67%, Ge 33%; stretches Ge–P"}, {"frequency_cm-1": 407, "symmetry": "B1g", "allowed_in": "Raman", "gruneisen_parameter": 0.13, "slope_cm-1_per_GPa": 2.7, "kinetic_energy_and_motion": "P 68%, Ge 32%; stretches Ge–P"}, {"frequency_cm-1": 437, "symmetry": "Ag", "allowed_in": "Raman", "gruneisen_parameter": -0.06, "slope_cm-1_per_GPa": -1.3, "kinetic_energy_and_motion": "P 99%; stretches P–P"}, {"frequency_cm-1": 438, "symmetry": "B2u", "allowed_in": "infrared", "gruneisen_parameter": -0.06, "slope_cm-1_per_GPa": -1.3, "kinetic_energy_and_motion": "P 99%; stretches P–P"}, {"frequency_cm-1": 438, "symmetry": "B3u", "allowed_in": "infrared", "gruneisen_parameter": -0.07, "slope_cm-1_per_GPa": -1.4, "kinetic_energy_and_motion": "P 99%; stretches P–P"}, {"frequency_cm-1": 438, "symmetry": "B1g", "allowed_in": "Raman", "gruneisen_parameter": -0.05, "slope_cm-1_per_GPa": -1.0, "kinetic_energy_and_motion": "P 99%; stretches P–P"}], "bulk_modulus_GPa": 20, "percent_change_of_axes_for_1_percent_of_volume": {"a": 0.54, "b": 0.43, "c": 0.03}}, "ground_state": {"method": "r²SCAN+rVV10", "program": "dft", "energy_above_hull_meV_per_atom": 3, "magnetic_order": "none"}, "notes_on_the_results": {"notes": ["A separate calculation of its harmonic spectrum, by frozen waves, found no imaginary mode at its own wavevectors.", "The remaining notes are on the crystal's structure and ground state.", "Learned potentials relaxed some other structures of this formula and put them higher, and DFT didn't calculate them, so one may still be lower."]}, "run_times": {"this_property": ["r²SCAN+rVV10 relaxation in a fixed cell, 6 runs (24 atoms, 84 k-points): from 15 s (4 steps) to 40 s (7 steps) on 16 vCPUs (AMD EPYC), summing to 2.8 min.", "r²SCAN+rVV10 finite-difference Γ-point phonons with their ground state, 4 runs (24 atoms): from 6.0 min to 14 min (both of those: 192 k-points) on 16 vCPUs, summing to 39 min.", "Together these used 11 vCPU-hours."]}}